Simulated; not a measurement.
{"material": "amorphous SiO₂/largely crystalline HfO₂ with an oxide layer of 50% Ce and 50% Gd", "family": "dipole layers between amorphous silica and largely crystalline hafnia", "design": {"dopant": "Ce", "codopant": "Gd", "share": 50}, "added_cations_1e14_per_cm2": {"Ce": 3.63, "Gd": 3.63}, "method": "Learned potentials made this structure. NEP89 quenched the two films, and PET-MAD relaxed them, and then, with every mass set to 25 u, melted the middle of the stack at 5000 K, held it at 3200 K for 4.5 ps, cooled it to 1400 K in 9 ps and then to 100 K, and relaxed it. r²SCAN in VASP at 420 eV (PAW, Γ point, dipole correction) then relaxed it for up to 12 steps, towards 0.12 eV/Å. Atoms tagged 0 stayed where the potentials put them, and those tagged 2 moved as one body. A threshold shift is the vacuum step of a blank, which is the same stack with a layer of HfO₂, less this stack's. The learned potential is poor for open 4f shells, so it melted Y in place of Gd, and only the DFT relaxation tells the two apart. There Gd is trivalent, with its 4f electrons held in the core, so their levels are left out of the gap. Our DFT code has no PAW file of Eu, Gd or Yb with 4f in the core, so VASP calculated these cells. The undoped ones are our DFT code's.", "check_against_measurements": "This method missed its check: for six elements, differences between mean shifts were 0.32 V off, where 0.25 was allowed and predicting no change gives 0.44. That supports a large change's direction, and not its size. The other quantities are unchecked. No measured shift was compared for Ce. Measured with Gd alone, in other stacks: about −0.35 V from a cap of unknown dose, though +0.11 V without the gate's silicon overlayer (Caraveo-Frescas et al., Applied Physics Letters, 2012).", "limits": "There is no silicon channel, gate metal or fixed charge, and the layer was put at the interface by hand. The potentials have no explicit long-range electrostatics. PET-MAD's energies favour large dipoles more than r²SCAN's do, so it probably exaggerates differences between layers. The slab's free faces can set its gap. The melt's height is fixed by an assumed volume for each oxide, which the added thickness mostly repeats.", "note": "This is one small glass. Its step scatters from glass to glass by 0.6 to 1.2 V, depending on the layer, so only the mean of many is a prediction. A state's shares are of its weight inside VASP's PAW spheres, and another division would give other shares.", "zero_of_the_shifts": "The blank only adds HfO₂ to HfO₂, which should shift nothing, yet its vacuum step lies 0.26 ± 0.05 V from that of the stack with no layer, for an unknown cause. So the zero of these shifts is unsure by about that much, and those from the blank were mostly more negative than the measured ones.", "threshold_shift_of_all_cells_V": {"mean": -0.372, "standard_error": 0.061, "cells": 125, "mean_from_the_stack_with_no_layer": -0.116}, "r2SCAN": {"vacuum_step_hafnia_less_silica_eV": -0.387, "slab_gap_eV": 0.847, "highest_filled_state_shares": {"Si": 0.0, "O": 0.92, "Hf": 0.08, "Ce": 0.0, "Gd": 0.0}, "lowest_empty_state_shares": {"Si": 0.0, "O": 0.02, "Hf": 0.0, "Ce": 0.98, "Gd": 0.0}, "threshold_shift_V": -0.773, "largest_force_left_eV_per_angstrom": 0.197, "dopants": {"Ce": {"effective_coordination_number": 4.33, "oxygen_bond_angstrom": 2.195, "share_of_its_oxygens_on_Si": 0.5, "share_of_its_oxygens_on_Hf": 0.61}, "Gd": {"effective_coordination_number": 5.1, "oxygen_bond_angstrom": 2.257, "share_of_its_oxygens_on_Si": 0.67, "share_of_its_oxygens_on_Hf": 0.44}}, "Si_O_Si_bridges": 37, "oxygens_on_one_Si": 22, "O_O_bonds": 0}, "structure_from_the_learned_potentials": {"cell_angstrom": [10.5, 10.5, 30.0], "elements": "Si Si O O Si O Si O Si Si O O O O O O Si O O Si O O Si O O O O O Si O O O O Si O O Si Si O O Si O Si Si O O Si Si O O O O O O Si O O O O O O O Si O O Si O Si Si O O Si O O O O O O Hf O Hf O O O Hf O O O O O O O Hf O O Hf O O O Hf O Hf Hf Hf Hf O Hf O Hf Hf O Hf O O O O O Hf O O Hf Hf O O Hf Hf O O O O O O O O O Hf Hf O O O Hf O Hf Hf O O O O Ce O Ce Gd O O O Ce Ce O O Gd Gd Gd O O O O", "tags": "0101000011100001110111100100111111100110000111000101011000111001111011102221111221112111112212221111212212212112212121122121211112111222112111121111111111111111111111", "positions_angstrom": [[4.026, 0.804, 6.285], [7.376, 6.707, 15.167], [7.85, 9.579, 5.439], [8.366, 9.476, 10.003], [6.425, 9.243, 6.197], [7.815, 1.216, 8.653], [9.622, 6.257, 6.114], [5.628, 2.714, 8.933], [5.688, 10.365, 11.794], [1.485, 1.909, 11.217], [0.0, 2.401, 10.831], [0.784, 2.546, 5.594], [5.471, 4.987, 5.646], [0.204, 5.222, 5.414], [9.85, 6.064, 7.733], [4.085, 4.315, 14.52], [6.861, 1.995, 9.701], [2.22, 9.699, 9.572], [6.724, 6.075, 7.706], [8.385, 9.815, 11.638], [1.658, 5.805, 11.831], [2.513, 2.685, 12.147], [9.386, 3.542, 10.807], [9.876, 7.841, 5.768], [8.093, 5.905, 5.605], [1.097, 0.532, 11.991], [2.8, 4.302, 5.534], [1.184, 4.244, 7.607], [0.72, 9.652, 12.688], [0.852, 1.97, 16.636], [1.568, 6.221, 9.269], [10.034, 4.635, 9.794], [3.302, 0.528, 18.311], [4.782, 4.166, 9.241], [5.874, 5.097, 9.98], [3.598, 0.368, 7.819], [8.024, 10.09, 8.563], [2.598, 5.947, 10.513], [1.311, 9.635, 17.141], [4.524, 2.376, 6.129], [1.084, 0.961, 5.898], [5.212, 10.276, 5.813], [9.383, 9.387, 6.009], [2.277, 9.664, 18.497], [9.221, 4.125, 12.312], [2.161, 1.751, 9.712], [1.238, 4.073, 5.995], [2.177, 0.593, 8.608], [4.113, 4.438, 7.786], [4.367, 9.888, 15.887], [6.049, 7.687, 5.798], [8.325, 6.681, 10.742], [2.629, 0.649, 5.417], [6.107, 0.843, 10.553], [2.158, 2.71, 15.921], [6.734, 9.429, 7.799], [9.28, 9.691, 7.614], [1.032, 0.646, 7.485], [7.883, 3.035, 10.409], [5.565, 2.163, 18.625], [3.462, 7.375, 10.449], [10.432, 10.447, 5.316], [4.257, 4.004, 6.229], [6.86, 9.205, 11.943], [4.55, 6.235, 12.951], [2.935, 8.895, 10.814], [0.281, 6.451, 14.456], [0.467, 5.274, 8.627], [5.331, 5.092, 13.693], [1.842, 8.65, 12.029], [9.725, 9.003, 12.219], [6.55, 6.152, 6.112], [5.43, 9.732, 23.872], [7.896, 8.312, 22.529], [2.88, 9.855, 23.985], [4.301, 9.655, 20.304], [3.765, 2.866, 20.298], [0.202, 1.091, 22.037], [7.746, 9.14, 17.132], [10.403, 9.883, 24.028], [9.732, 1.308, 23.675], [3.674, 5.764, 16.957], [0.208, 8.23, 22.061], [5.875, 7.792, 18.16], [9.498, 4.646, 23.542], [9.418, 8.908, 15.956], [9.087, 5.121, 18.879], [4.063, 5.846, 19.649], [5.646, 0.793, 13.092], [6.698, 6.241, 20.357], [2.991, 6.513, 23.913], [7.92, 4.46, 22.358], [4.675, 1.04, 20.115], [0.495, 2.972, 23.822], [8.364, 6.338, 24.003], [6.651, 9.917, 22.302], [1.212, 4.221, 18.119], [8.998, 1.134, 14.759], [5.395, 4.708, 21.929], [2.172, 5.964, 18.56], [5.459, 1.256, 22.066], [4.788, 7.751, 19.825], [4.135, 8.195, 23.424], [1.824, 2.968, 22.296], [7.541, 1.425, 18.871], [2.647, 8.222, 22.009], [1.536, 9.918, 22.379], [0.841, 3.193, 20.537], [4.186, 1.008, 23.676], [10.214, 0.299, 16.029], [8.903, 0.381, 17.546], [9.557, 7.987, 23.58], [0.304, 6.398, 23.884], [5.479, 8.045, 21.78], [2.725, 4.76, 22.068], [9.44, 2.258, 19.197], [5.712, 1.699, 24.684], [5.324, 4.202, 19.949], [0.741, 9.708, 14.306], [8.582, 2.918, 24.384], [6.861, 6.287, 22.486], [9.208, 3.894, 20.358], [7.97, 0.828, 22.954], [5.656, 2.488, 15.65], [4.254, 4.896, 23.578], [4.902, 4.255, 16.551], [6.85, 0.24, 20.277], [8.432, 0.835, 12.105], [8.212, 6.262, 16.495], [3.411, 2.972, 23.747], [3.346, 2.968, 17.073], [0.78, 6.675, 17.203], [1.464, 6.424, 20.263], [5.483, 6.724, 23.86], [2.665, 1.104, 22.155], [1.618, 6.422, 22.315], [4.704, 1.04, 16.728], [6.437, 0.166, 17.496], [5.943, 4.251, 24.364], [1.481, 10.206, 19.81], [0.828, 7.971, 15.684], [7.253, 3.192, 20.175], [7.551, 6.364, 18.536], [6.772, 2.765, 23.444], [2.941, 1.6, 15.065], [8.016, 6.611, 13.741], [6.095, 3.83, 13.04], [8.398, 8.129, 18.632], [10.15, 4.78, 16.426], [3.476, 4.593, 10.2], [6.761, 6.937, 9.677], [4.478, 7.857, 16.268], [6.124, 4.787, 18.058], [4.25, 9.7, 11.378], [3.085, 8.204, 18.446], [1.288, 2.073, 18.947], [7.924, 2.462, 13.662], [1.546, 4.029, 15.217], [10.37, 4.906, 21.832], [4.184, 2.304, 13.461], [2.437, 5.753, 13.88], [9.673, 6.291, 12.462], [6.687, 8.12, 15.597], [2.658, 7.576, 15.063], [6.052, 5.632, 15.142], [8.857, 3.789, 15.263]]}, "structure_after_r2SCAN": {"cell_angstrom": [10.5, 10.5, 30.0], "elements": "Si Si O O Si O Si O Si Si O O O O O O Si O O Si O O Si O O O O O Si O O O O Si O O Si Si O O Si O Si Si O O Si Si O O O O O O Si O O O O O O O Si O O Si O Si Si O O Si O O O O O O Hf O Hf O O O Hf O O O O O O O Hf O O Hf O O O Hf O Hf Hf Hf Hf O Hf O Hf Hf O Hf O O O O O Hf O O Hf Hf O O Hf Hf O O O O O O O O O Hf Hf O O O Hf O Hf Hf O O O O Ce O Ce Gd O O O Ce Ce O O Gd Gd Gd O O O O", "tags": "0101000011100001110111100100111111100110000111000101011000111001111011102221111221112111112212221111212212212112212121122121211112111222112111121111111111111111111111", "positions_angstrom": [[4.026, 0.804, 6.285], [7.382, 6.46, 15.019], [7.85, 9.579, 5.439], [8.382, 9.451, 9.976], [6.425, 9.243, 6.197], [7.815, 1.216, 8.653], [9.622, 6.257, 6.114], [5.628, 2.714, 8.933], [5.714, 10.278, 11.758], [1.383, 1.881, 11.182], [-0.092, 2.252, 10.654], [0.784, 2.546, 5.594], [5.471, 4.987, 5.646], [0.204, 5.222, 5.414], [9.85, 6.064, 7.733], [4.105, 4.057, 14.369], [6.85, 1.985, 9.694], [2.216, 9.68, 9.543], [6.724, 6.075, 7.706], [8.395, 9.744, 11.602], [1.643, 5.79, 11.762], [2.301, 2.765, 12.129], [9.37, 3.459, 10.769], [9.876, 7.841, 5.768], [8.093, 5.905, 5.605], [1.067, 0.51, 12.013], [2.8, 4.302, 5.534], [1.184, 4.244, 7.607], [0.724, 9.582, 12.647], [0.884, 1.618, 16.486], [1.587, 6.224, 9.231], [10.071, 4.614, 9.828], [3.344, 0.201, 18.116], [4.784, 4.154, 9.232], [5.856, 5.106, 9.971], [3.598, 0.368, 7.819], [8.024, 10.09, 8.563], [2.614, 5.931, 10.474], [1.305, 9.319, 17.025], [4.524, 2.376, 6.129], [1.084, 0.961, 5.898], [5.212, 10.276, 5.813], [9.383, 9.387, 6.009], [2.317, 9.356, 18.339], [9.267, 3.98, 12.289], [2.185, 1.721, 9.742], [1.238, 4.073, 5.995], [2.177, 0.593, 8.608], [4.113, 4.438, 7.786], [4.346, 9.646, 15.712], [6.049, 7.687, 5.798], [8.382, 6.706, 10.638], [2.629, 0.649, 5.417], [6.095, 0.841, 10.568], [2.16, 2.404, 15.767], [6.734, 9.429, 7.799], [9.28, 9.691, 7.614], [1.032, 0.646, 7.485], [7.852, 3.057, 10.362], [5.562, 1.841, 18.463], [3.49, 7.35, 10.404], [10.432, 10.447, 5.316], [4.257, 4.004, 6.229], [6.868, 9.102, 11.858], [4.525, 6.034, 12.841], [2.942, 8.864, 10.763], [0.234, 6.174, 14.423], [0.467, 5.274, 8.627], [5.328, 4.882, 13.542], [1.855, 8.622, 11.969], [9.732, 8.954, 12.175], [6.55, 6.152, 6.112], [5.386, 9.4, 23.675], [7.852, 7.981, 22.332], [2.836, 9.524, 23.788], [4.332, 9.318, 20.115], [3.71, 2.529, 20.073], [0.162, 0.765, 21.843], [7.758, 8.824, 17.028], [10.359, 9.552, 23.831], [9.688, 0.977, 23.478], [3.651, 5.461, 16.75], [0.172, 7.894, 21.878], [5.894, 7.479, 17.99], [9.454, 4.315, 23.345], [9.418, 8.598, 15.844], [9.081, 4.818, 18.7], [4.05, 5.509, 19.464], [5.693, 0.633, 13.106], [6.651, 5.91, 20.173], [2.947, 6.182, 23.716], [7.876, 4.129, 22.161], [4.661, 0.706, 19.928], [0.451, 2.64, 23.624], [8.32, 6.007, 23.806], [6.607, 9.586, 22.105], [1.242, 3.895, 17.953], [8.851, 0.796, 14.759], [5.358, 4.353, 21.731], [2.188, 5.646, 18.406], [5.415, 0.925, 21.869], [4.789, 7.415, 19.644], [4.091, 7.864, 23.226], [1.78, 2.636, 22.099], [7.538, 1.118, 18.709], [2.603, 7.891, 21.812], [1.492, 9.587, 22.182], [0.782, 2.872, 20.359], [4.142, 0.677, 23.479], [10.167, 0.002, 15.926], [8.924, 0.012, 17.492], [9.513, 7.656, 23.383], [0.26, 6.067, 23.687], [5.44, 7.695, 21.591], [2.681, 4.429, 21.871], [9.432, 2.002, 18.953], [5.668, 1.368, 24.486], [5.298, 3.862, 19.769], [0.735, 9.533, 14.262], [8.538, 2.587, 24.187], [6.817, 5.956, 22.288], [9.186, 3.581, 20.17], [7.926, 0.497, 22.757], [5.719, 2.242, 15.472], [4.21, 4.564, 23.38], [4.903, 3.989, 16.374], [6.834, -0.073, 20.09], [8.399, 0.764, 12.071], [8.199, 5.997, 16.354], [3.367, 2.641, 23.549], [3.386, 2.648, 16.883], [0.796, 6.374, 17.074], [1.435, 6.103, 20.07], [5.439, 6.393, 23.662], [2.621, 0.773, 21.957], [1.574, 6.091, 22.117], [4.762, 0.77, 16.544], [6.469, -0.107, 17.287], [5.899, 3.92, 24.166], [1.534, 9.928, 19.657], [0.821, 7.713, 15.594], [7.246, 2.87, 19.988], [7.532, 6.049, 18.386], [6.728, 2.434, 23.247], [2.938, 1.359, 14.832], [8.011, 6.368, 13.589], [6.072, 3.631, 12.849], [8.393, 7.794, 18.52], [10.154, 4.548, 16.315], [3.475, 4.561, 10.189], [6.739, 6.933, 9.688], [4.487, 7.588, 16.065], [6.099, 4.483, 17.895], [4.256, 9.675, 11.332], [3.101, 7.884, 18.292], [1.286, 1.752, 18.782], [7.803, 2.242, 13.725], [1.507, 3.725, 15.112], [10.326, 4.591, 21.637], [4.113, 2.129, 13.218], [2.392, 5.46, 13.8], [9.732, 6.145, 12.321], [6.715, 7.883, 15.438], [2.613, 7.342, 14.907], [6.054, 5.384, 14.999], [8.782, 3.48, 15.229]]}, "run_times": ["melt and quench of 2 cells with the learned potential PET-MAD, 64 runs (166 atoms): 2,301 to 6,951 s each on 4 vCPUs (AMD EPYC, Intel Xeon).", "r²SCAN relaxation in VASP, 128 runs (166 atoms): 1,410 to 22,341 s each on 16 vCPUs (AMD EPYC, Intel Xeon).", "HSE06 single point in VASP, 4 runs (166 atoms): 1,555 to 2,785 s each on 16 vCPUs (AMD EPYC, Intel Xeon)."]}